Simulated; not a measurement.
{"formula": "WMo", "space_group": "P4/nmm", "property": "orbital make-up of the electronic states", "method": {"name": "r²SCAN, with Löwdin's projections of the states", "program": "our DFT code", "known_error": "In our tests on 61 crystals, our DFT code and VASP agreed within 0.05 eV on a centre and 1 point on a share nine times in ten, but another choice of orbitals often changes a share by 10 to 60% of itself, and typically moves a centre by 0.1 eV, or by 0.3 for an early metal's d and 0.7 for a metal's p."}, "notes": ["Our DFT code projects the states on free atoms' orbitals, made orthogonal by Löwdin's method, and our own script averages over energy, so counts and shares are approximate.", "A shell's centre is the mean energy of the middle 80% of its filled states, over all its element's atoms, and its marks are the means around their 10% and 90% points. Its count includes its share of the bonds, so a formally empty shell has one too.", "Energies are from the Fermi level, and states are counted down to −17 eV. A shell may have gaps between its marks, so its centre is a mean and needn't be a level. Weight in a distant band can pull a mark far out, and the centre too.", "Densities of states are of both spins, and are converged to about 5%, except beside narrow peaks and in dips. Those at the Fermi level are averaged over about 0.1 eV, so beside a steep edge they take in its tail.", "The rest of the states lies in shells that aren't named, such as most elements' outer s, or in no orbital, as between the atoms. Most metals' empty p shells aren't projected on, so their neighbours' counts and shares take in part of that weight.", "These states are calculated without spin–orbit coupling, which would split W 5d."], "structure": {"origin_choice": 2, "cell": {"a": 4.469, "c": 6.321}, "sites": [["W", "2a", 0.75, 0.25, 0], ["W", "2c", 0.25, 0.25, 0.2512], ["Mo", "2b", 0.75, 0.25, 0.5], ["Mo", "2c", 0.25, 0.25, 0.7499]], "relaxed_in": "r²SCAN", "starting_structure": "a calculated one from the Alexandria database"}, "values": {"filled_shells": {"W 5d": {"electrons_per_atom": 4.9, "centre_eV": -3.14, "lower_mark_eV": -5.2, "upper_mark_eV": -1.2}, "Mo 4d": {"electrons_per_atom": 5.2, "centre_eV": -3.08, "lower_mark_eV": -5.1, "upper_mark_eV": -1.2}}, "states_at_the_fermi_level_per_eV_per_atom": 0.49, "mean_states_per_eV_per_atom_in_ranges_from_the_fermi_level": {"−1.5 to 0 eV": 0.5, "−0.3 to 0 eV": 0.4, "0 to 0.3 eV": 0.51, "0 to 1.5 eV": 0.81}, "shares_at_the_fermi_level_percent": {"Mo 4d": 46, "W 5d": 41, "the rest": 13}, "states_at_the_fermi_level_per_eV_per_atom_of_its_element": {"W 5d": 0.41, "Mo 4d": 0.45}}, "ground_state": {"method": "r²SCAN", "program": "our DFT code", "energy_above_hull_meV_per_atom": 7, "magnetic_order": "none"}, "notes_on_the_results": {"notes": ["Within 1.5 eV of the Fermi level the density of states, per eV and atom and averaged over about 0.1 eV, is highest (1.12) at +1.40 eV. Within 1.5 eV of the Fermi level it is lowest (0.37) at −0.65 eV.", "The remaining notes are on the crystal's structure and ground state.", "The crystal lies 7 meV per atom above another structure of this formula, one from OQMD in space group Pm-3m."]}, "run_times": {"this_property": ["Our DFT code, r²SCAN single point with density of states (8 atoms, 384 k-points, 2,475-point k-mesh for the density of states): 12 s on 16 vCPUs (AMD EPYC)."]}}